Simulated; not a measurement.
{"formula": "CaMnCoSi2", "space_group": "I-4m2", "property": "electric field gradients and quadrupole couplings", "method": {"name": "r²SCAN", "program": "dft", "known_error": "In our tests on 74 crystals, none a known magnet or with a U, 83 quadrupole couplings lay typically 10% from the measured ones, but small ones can be far off, and in four salts with nearly degenerate d orbitals Fe's Mössbauer splittings were mostly 1.6 to 3 times too large."}, "notes": ["The gradients are for atoms at rest. Vzz is the tensor's principal value of largest size. A coupling is the size of eQVzz/h, for the isotope's tabulated quadrupole moment Q (Stone, IAEA, INDC(NDS)-0833, 2021).", "The gradients are those of the magnetic state, whose order, uneven filling of the orbitals or slight distortion can give a site a gradient or an asymmetry that the structure's symmetry forbids. Where it makes a site's atoms differ, the largest is given. An NQR line leaves out the hyperfine field of that order, which would split it.", "The remaining notes are on the crystal's structure and ground state.", "r²SCAN puts the magnetic metals Cr, Fe and Co too low in energy beside many of their compounds, so one that has been made can seem unstable, most of all where that element is among its competing phases.", "r²SCAN can give a metal moments that are too large, or that the real one lacks, and can choose the wrong order."], "caution": "Some of these results are doubtful; see the notes after them.", "structure": {"cell": {"a": 3.949, "c": 10.146}, "sites": [["Ca", "2a", 0, 0, 0], ["Mn", "2c", 0, 0.5, 0.25], ["Co", "2d", 0, 0.5, 0.75], ["Si", "4e", 0, 0, 0.3757]], "relaxed_in": "r²SCAN", "starting_structure": "a calculated one from the Alexandria database"}, "values": {"sites": {"Ca": {"Vzz_1e21_V_per_m2": -1.24, "asymmetry": 0.0, "isotope": "43Ca", "quadrupole_coupling_size_MHz": 1.23, "highest_NQR_line_MHz": 0.263}, "Mn": {"Vzz_1e21_V_per_m2": 0.87, "asymmetry": 0.0, "isotope": "55Mn", "quadrupole_coupling_size_MHz": 6.92, "highest_NQR_line_MHz": 2.08}, "Co": {"Vzz_1e21_V_per_m2": -1.99, "asymmetry": 0.0, "Vzz_axis": "along c", "isotope": "59Co", "quadrupole_coupling_size_MHz": 20.2, "highest_NQR_line_MHz": 4.33}, "Si": {"Vzz_1e21_V_per_m2": -2.64, "asymmetry": 0.98}}}, "ground_state": {"method": "r²SCAN", "program": "dft", "energy_above_hull_meV_per_atom": 45, "magnetic_order": "ferrimagnetic"}, "notes_on_the_results": {"notes": ["By Löwdin's projections, Co's d orbitals hold 7.96 electrons, and dxy + dx²−y² − (dxz + dyz)/2 − dz² is −0.16, with z along the axis of Vzz. These counts move charge from anions to cations, so they compare only between sites with like neighbours, and to about 0.03 electron. A positive imbalance makes Vzz more positive, but uneven p orbitals, which aren't counted, often outweigh it.", "At Ca, Mn and Si, a coarser mesh of k-points may change the gradient by up to a quarter, or by 0.04 × 10²¹ V/m² where it is small.", "Where the asymmetry is near 1, Vzz's sign and axis say little."]}, "run_times": {"this_property": ["r²SCAN single point with electric field gradients (5 atoms, 5,400 k-points, spin-polarised): 57 s on 16 vCPUs (AMD EPYC).", "r²SCAN single point with electric field gradients (5 atoms, 2,304 k-points, spin-polarised): 1.8 min on 4 vCPUs (AMD EPYC).", "r²SCAN single point (5 atoms, 1,568 k-points, spin-polarised): 84 s on 4 vCPUs (AMD EPYC).", "Together these used 28 vCPU-minutes."]}}